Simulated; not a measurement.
{"formula": "ScPt2Au", "space_group": "I4/mmm", "property": "optical response and colour of a metal", "method": {"name": "r²SCAN", "program": "dft", "known_error": "In our tests on 21 metals, its reflectance near 633 nm missed the measured one by 4 percentage points in the median, but by 19 to 28 in copper, TiN and AuAl₂, and in an earlier test by 38 in VN."}, "notes": ["The spectrum is that of independent particles, without local fields or spin–orbit coupling. The free electrons' damping isn't calculated, but taken as 0.1 eV. The transitions between bands are smeared by 0.1 eV, and their lifetimes, which would smooth peaks and dips, are left out.", "A reflectance is a flat surface's at normal incidence, and the colour is that of its mirror reflection in daylight. They and ε are means over polarisations. The film is free-standing and has that mean ε, and the sunlight is AM1.5G. The sphere is far smaller than the wavelength, and a value for a range is a mean over photon energy.", "r²SCAN puts the filled d bands of Au too high, so any transitions from them begin too low, in a true metal by some tenths of an eV.", "The lowest plasmon is taken as the first energy at which ε₁ rises through zero with an ε₂ under 2, or under 5 if that zero is sharp. The strongest peak of energy loss can lie far higher. Over 8 eV ε₁ often grazes zero, so the plasmon can be many eV wide, and another zero could have counted. Its energy hasn't been tested against measurement."], "caution": "The crystal's structure or ground state is in some doubt; see the notes after the results.", "structure": {"cell": {"a": 4.06, "c": 8.014}, "sites": [["Sc", "2a", 0, 0, 0], ["Pt", "4d", 0, 0.5, 0.25], ["Au", "2b", 0, 0, 0.5]], "relaxed_in": "r²SCAN", "starting_structure": "a calculated one from the Alexandria database"}, "values": {"unscreened_plasma_energy_of_free_electrons_eV": 4.88, "least_unscreened_plasma_energy_over_polarisations_eV": 4.44, "polarisation_of_plasmon_and_onset": "along c", "lowest_plasmon_eV": 11.13, "interband_onset_eV": null, "reflectance_percent": {"450 nm": 48, "550 nm": 54, "633 nm": 60, "650 nm": 59}, "permittivity_at_633_nm": {"ε1": 3.8, "ε2": 30}, "interband_ε2": {"0.5 eV": 2.8, "0.75 eV": 4.6, "1 eV": 13, "1.25 eV": 22, "1.5 eV": 27, "2 eV": 28, "3 eV": 18, "5 eV": 9.7}, "colour_CIELAB": {"L*": 79, "a*": 3, "b*": 5, "C*": 6}, "sunlight_absorbed_by_an_opaque_piece_percent": 46, "daylight_through_a_10_nm_film_percent": 20, "width_of_hyperbolic_range_eV": 0.0, "absorption_of_a_small_sphere_in_water_um2_per_um3": {"400 to 700 nm": 12, "700 to 1350 nm": 3.5}, "mean_interband_ε2_from_800_to_2500_nm": 14}, "ground_state": {"method": "r²SCAN", "program": "dft", "energy_above_hull_meV_per_atom": 57, "magnetic_order": "none"}, "notes_on_the_results": {"notes": ["The free electrons' plasma energy is 4.88 eV (4.4 across c and 5.7 along c). The plasmon is given for light polarised along c, where the crystal conducts best. That polarisation's ε₁ first rises through zero at 0.89 eV, but with an ε₂ of 13 that is too damped to count as a plasmon. The lowest zero that is sharp, or has little loss, is the plasmon at 11.13 eV.", "Up to 8 eV, the mean ε₂ of the transitions between bands has local peaks of 31 at 1.9 eV and 20 at 4.4 eV. For light polarised along c, the ε₂ of the transitions between bands is already over 1 at 0.3 eV, the lowest energy that is looked at, so no onset is given. A clear window, in which it stays under 1 just above the plasmon, is looked for only where the plasmon lies under 5 eV.", "At 633 nm, by axis, ε is 9.7 + 31i across c and −8.2 + 27i along c. Depending on the polarisation, it reflects 57% across c and 65% along c, a contrast of 7 points by the unrounded values.", "Between 0.5 and 5 eV, a small sphere of it in water absorbs with its most prominent peak at 4.10 eV, where its cross-section for each volume is 33 μm² per μm³ and ε is 0.63 + 11i for the polarisation that absorbs most. By 5 eV that cross-section has risen further, to 53. The sphere's plasmon needs ε₁ near −3.5 and a small ε₂.", "From 1.61 eV to 2.50 eV, ε₁ is negative for one polarisation and positive for another, and that is the widest of several such stretches. But to count as hyperbolic it has to be larger in size than ε₂ in both, and no such range is 0.05 eV wide. Within that stretch it comes nearest at 1.96 eV, where ε is 9.7 + 31i across c and −8.2 + 27i along c.", "The remaining notes are on the crystal's structure and ground state.", "Another structure of this formula, one from Alexandria in space group P4/mmm, lies 52 meV per atom below the crystal."]}, "run_times": {"this_property": ["r²SCAN single point with independent-particle optics (4 atoms, 864 k-points, 70 bands, k·p interpolation between the k-points): 65 s on 4 vCPUs (Intel Xeon)."]}}